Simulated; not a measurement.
{"formula": "Ti2FeNiIr2Al2", "space_group": "P-4m2", "property": "phonon-limited electrical resistivity", "method": {"name": "An attempt at harmonic phonons and their coupling to the electrons by linear response in r²SCAN, without spin–orbit coupling, and then at the Boltzmann equation, whose result our own script scales to the converged plasma energy", "program": "dft", "known_error": "In our tests it gave 0.35 to 1.6 times the measured resistivities of 37 compounds, and typically 0.85 times."}, "notes": ["Spin–orbit coupling is left out, which may matter with Ir.", "The remaining notes are on the crystal's structure and ground state.", "r²SCAN can give a metal moments that are too large, or that the real one lacks, and can choose the wrong order."], "caution": "Some of these results are doubtful; see the notes after them.", "structure": {"cell": {"a": 4.251, "c": 5.94}, "sites": [["Ti", "2g", 0, 0.5, 0.2454], ["Fe", "1a", 0, 0, 0], ["Ni", "1c", 0.5, 0.5, 0.5], ["Ir", "1b", 0.5, 0.5, 0], ["Ir", "1d", 0, 0, 0.5], ["Al", "2g", 0, 0.5, 0.7497]], "relaxed_in": "r²SCAN", "starting_structure": "a calculated one from the Open Quantum Materials Database"}, "values": {"resistivity_300K_microohm_cm": null}, "ground_state": {"method": "r²SCAN", "program": "dft", "energy_above_hull_meV_per_atom": 0, "magnetic_order": "antiferromagnetic"}, "notes_on_the_results": {"notes": ["No value is given. The ground state has moments, which a run in PBEsol didn't keep, and this calculation is of the crystal without them.", "The run's numbers follow all the same. They may be far off.", "The DFT code relaxed the crystal again in r²SCAN, where its volume is 0.8% smaller. Linear response gave its harmonic phonons and their coupling to the electrons, on a mesh that stands for a supercell 12 Å wide. The electrons' smearing of 0.4 eV, with which the phonons were calculated, can hide a weak charge-density wave. For the sums over the Fermi surface, the phonons and their coupling were interpolated onto a much denser mesh.", "By the Boltzmann equation, phonons give a perfect crystal 44.8 μΩ cm at 300 K, as the inverse of its mean conductivity. It is 41.6 in the plane of a and b, and 53.1 along c.", "Carriers, in r²SCAN: a plasma energy of 2.91 eV, 0.33 states per eV per atom at the Fermi level, and a root mean square speed of 0.36 × 10⁶ m/s. The plasma energy is a root mean square over directions. It is 2.92 in the plane of a and b, and 2.87 along c. The density of states is averaged over much less than 0.1 eV, and a mean over that range differs from it.", "Scattering: λ = 0.27, and λ_tr = 0.33 with each collision counted by how much it turns the current. Half of λ_tr comes from phonons under 13.2 meV. The lifetime, by Drude's formula, is 12.9 fs.", "In μΩ cm, the resistivity is 1207 λ_tr over the square of the plasma energy in eV, times 0.96 for how fully 300 K excites the phonons, and times 0.98 for the rest: the current favours the states that scatter least, and the bands change within kT of the Fermi level. With only the temperature and the phonons' excitation changed, as in Ziman's formula, it rises by 0.357% per K at 300 K, and falls to 8.00 μΩ cm at 77 K, where that formula errs high. Half of the resistivity at 77 K comes from phonons under 12.5 meV.", "The mean free path, weighted by the current, is 4.95 nm. A square wire 8 nm wide along a, the best of three directions at right angles, would have 64.2 μΩ cm, if its walls scatter every electron diffusely. Wires in other directions may differ: in our two tests on cubic metals, they gave up to 7% more in NiAl, and about twice as much in ReO₃.", "By Drude's formula, the resistivity is scaled from the plasma energy on the Fermi surface's mesh to the converged one. The mean free path isn't scaled, and its change with the mesh isn't given. With an eighth of the points on the mesh for the Fermi surface, the resistivity comes out 2% lower, and changes by up to 2% along single directions, and the wire's differs by 1%. The full mesh's density of states is within 3% of the converged one. The phonons' own mesh wasn't refined. At q = (0.5, 0, 0), q = (0.5, 0, 0.5), q = (0.5, 0.5, 0) and q = (0.5, 0.5, 0.5) in the reciprocal axes of the cell that is given, where a distortion would double the primitive cell, the phonons are merely interpolated, so an instability there could be missed."]}, "run_times": {"this_property": ["r²SCAN single point, 2 runs (8 atoms): 8 s (96 k-points) and 23 s (810 k-points) on 4 vCPUs (Intel Xeon).", "r²SCAN relaxation (8 atoms, 360 k-points, 5 steps): 23 s on 4 vCPUs (Intel Xeon).", "r²SCAN DFPT electron–phonon coupling with its ground state, Boltzmann resistivity and Eliashberg equations (8 atoms, 486 k-points, 18-point q-mesh, 9,216-point fine k- and q-mesh): 11 min on 60 vCPUs (Intel Xeon).", "Together these used 11 vCPU-hours."]}}